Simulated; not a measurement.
{"property": "adsorption energy", "adsorbate": "SiH3(NiPr2)", "adsorbate_name": "(diisopropylamino)silane", "adsorbate_formula": "C6H17NSi", "surface": "bare Cu(100)", "series": ["Adsorption of the monoaminosilanes on bare Cu(100), changing the amino group"], "definition": "The energy of the slab with one adsorbate, less those of the relaxed clean slab and the free adsorbate, so that a negative one means binding. It has no zero-point, thermal or spin–orbit term.", "method": "Plane-wave PAW DFT, with a dipole correction and Gaussian smearing of 0.2 eV, extrapolated to none. r²SCAN+rVV10 relaxed the slabs at a cutoff of 570 eV with a shifted 2×2 mesh, and their energies are single points with a shifted 4×4 mesh. rev-vdW-DF2 and vdW-DF2 each relaxed the lowest structure and its references again, with no search of its own (so a looser form may be lower in it) and with the slab scaled to its own lattice, at 510 eV (570 for vdW-DF2). The free adsorbate is in a box, at Γ with 0.01 eV of smearing, relaxed from a conformer that the learned potential OrbMol chose. The DFT code's cutoffs are the middle of a smooth edge, and its single points have its search for lower electronic states. The slab's runs have no spin.", "slab": "The slab was cut from the bulk crystal, with 4 atomic layers. The lowest 2 are held at the bulk's places. Its cell has 64 Cu, and one adsorbate on one side, which is 0.99 per nm².", "search": "The learned potential PET-MAD with D3 and another learned potential proposed poses from 240 starts and 48 further moves. DFT took a few steps in 13 trials, and went on to relax 4. The search was for the whole molecule, and didn't look for its reactions, whose products may lie much lower. Starts were put in contact, so a barrier may lie between the gas and a structure here.", "known_errors": "Against 16 measured energies of NH₃ and small organic molecules on Cu, Ag, Au and Pt, r²SCAN+rVV10 failed our check. It missed them by 0.22 eV on average (31% of their mean), always binding too strongly, and changes between like cases by 0.22 eV (42%). The other methods' errors in the energies were 11% in rev-vdW-DF2, 34% in vdW-DF2 and 55% in RPBE (4 cases). None of those adsorbates had Si. Against the RPA on its own structures, on Cu, Ru, Mo and TiN, r²SCAN+rVV10 bound molecules more strongly by 0.42 eV on average (44%, in 38 cases), and atoms and radicals by 0.45 eV (12%, in 17). rev-vdW-DF2 did so by 21% and 13%. In 70 random cases, two searches that were at least as thorough as this one differed by over 0.05 eV in five (by up to 1.2 eV, or about 50%), and in a sixth only one of them found a minimum with the molecule whole. So a lower structure is missed in a few per cent or more. In 25 cases, 1.3 to 2 times the area moved the energy by 0.02 eV on average (1%), and 0.19 at most. On ten metallic faces two more held layers moved CO's and O's energies by 0.06 eV on average (2%), and by 0.13 at most.", "adsorption_energy_eV": {"r²SCAN+rVV10": -1.36, "rev-vdW-DF2": null, "vdW-DF2": -0.59}, "why_null": {"rev-vdW-DF2": "It didn't keep this form in that functional. It is split into C6H16NSi (bonded to the surface's Cu) and H (bonded to the surface's Cu). Within the adsorbate 1 Si–H bond opened."}, "agreement": "The 2 functionals agree on the sign. They span 0.77 eV, or 57% of r²SCAN+rVV10's value.", "lower_product_from_another_start": {"about": "So in r²SCAN+rVV10 the whole adsorbate is at best metastable. The barrier to this wasn't calculated and may be high, and other products may lie lower.", "binding": "It is split into C6H16NSi (bonded to the surface's Cu) and H (bonded to the surface's Cu). Within the adsorbate 1 Si–H bond opened.", "energy_from_the_same_zero_eV": {"r²SCAN+rVV10": -1.88, "rev-vdW-DF2": -1.36, "vdW-DF2": -0.16}}, "log10_of_the_desorption_rate_per_s": {"about": "Only an estimate, which takes the binding energy for the barrier. Its prefactor of 1e16 per second is assumed, and could be off by two or three powers of ten. Each 0.1 eV of error in the energy is about another, and r²SCAN+rVV10 mostly binds too strongly, so the true rate is probably higher, and may lie outside the range. A reaction may come first.", "150 °C": {"r²SCAN+rVV10": 0, "range_over_the_functionals": [0, 9]}, "300 °C": {"r²SCAN+rVV10": 4, "range_over_the_functionals": [4, 11]}}, "in_r²SCAN+rVV10": {"geometry": {"about": "A bond here is a distance within 0.4 Å of the sum of two covalent radii, or 0.3 Å with H.", "binding": "Its Si is bonded to 4 Cu of the surface; 2 of its H are each bonded to 1 Cu of the surface; its N is bonded to 1 Cu of the surface.", "bonds_to_the_surface": {"adsorbate Si (which had bonds to 3 H and 1 N) to surface Cu": {"ang": [2.38, 2.42, 2.55, 2.56], "bond_index_ICOBI": [0.21, 0.19, 0.11, 0.19]}, "adsorbate H (which had bonds to 1 Si) to surface Cu": {"ang": [1.59, 1.59], "bond_index_ICOBI": [0.15, 0.14]}, "adsorbate N (which had bonds to 2 C and 1 Si) to surface Cu": {"ang": [2.36], "bond_index_ICOBI": [0.13]}}, "height_of_its_lowest_Si_over_the_outermost_Cu_ang": 1.78, "its_most_changed_bonds_free_and_adsorbed_ang": {"Si–H": [[1.495, 1.726], [1.484, 1.702], [1.485, 1.495]], "Si–N": [[1.715, 1.8]], "C–N": [[1.471, 1.506], [1.469, 1.496]]}, "angles_free_and_adsorbed_deg": {"at its bonded N": [[117.0, 118.6, 122.6], [110.9, 117.5, 118.6]]}, "largest_move_in_the_slab_but_for_H_ang": {"Cu": 0.25}, "shortest_distance_to_its_periodic_images_ang": 4.23}, "parts_of_the_energy_eV": {"straining_the_slab": 0.16, "straining_the_adsorbate": 2.4, "between_its_periodic_images_without_the_slab": -0.02, "joining_the_two_in_those_shapes": -3.9}, "rVV10's_term_within_the_whole_eV": -0.75, "bader_charges_e": {"net_on_the_adsorbate's_atoms": -0.24, "at_its_closest_bonds_before_and_after": {"adsorbate H (which had bonds to 1 Si)": [-0.71, -0.51], "adsorbate Si (which had bonds to 3 H and 1 N)": [2.9, 2.23], "adsorbate N (which had bonds to 2 C and 1 Si)": [-1.54, -1.41], "surface Cu": [-0.02, 0.05]}}, "dipole_of_the_free_adsorbate_debye": 1.41, "work_function_clean_and_covered_eV": [4.66, 3.68], "d_band_centre_of_the_clean_site_from_the_fermi_level_eV": {"Cu": -2.5}, "other_relaxed_structures": [{"binding": "Its Si is bonded to 2 Cu of the surface; 2 of its H are each bonded to 1 Cu of the surface.", "closest_bonds": ["adsorbate Si (which had bonds to 3 H and 1 N) to surface Cu, 2.38 Å", "adsorbate Si (which had bonds to 3 H and 1 N) to surface Cu, 2.38 Å"], "energy_from_the_same_zero_eV": -1.36}], "structure": {"about": "In Å, from the slab's nearest atom, with z along the outward normal.", "cell_ang": [[10.07, 0.0, 0.0], [0.0, 10.07, 0.0], [0.0, 0.0, 26.0]], "adsorbate": ["Si 1.17 1.20 1.70", "H -0.13 0.06 1.58", "H 2.45 2.32 1.61", "H 0.42 2.01 2.70", "C 0.83 -1.20 4.14", "C 1.66 -1.33 2.87", "C 2.68 -2.45 2.99", "N 2.27 -0.03 2.43", "C 3.31 0.43 3.41", "C 4.67 0.69 2.77", "C 2.89 1.61 4.28", "H 1.45 -0.95 5.00", "H 0.06 -0.43 4.03", "H 0.34 -2.15 4.36", "H 0.98 -1.61 2.06", "H 3.31 -2.37 3.88", "H 3.35 -2.47 2.11", "H 2.16 -3.41 3.03", "H 3.45 -0.41 4.09", "H 4.64 1.58 2.12", "H 4.99 -0.17 2.17", "H 5.42 0.87 3.54", "H 1.92 1.44 4.75", "H 3.62 1.76 5.07", "H 2.83 2.54 3.71"], "nearest_atoms_of_the_slab": ["Cu 0.00 0.00 0.00", "Cu 2.42 2.41 0.02", "Cu 5.08 -0.08 -0.11", "Cu 2.61 -0.18 0.11", "Cu 2.51 -2.66 -0.12", "Cu 4.99 2.46 -0.11", "Cu -0.08 2.51 -0.11", "Cu -0.02 -2.57 -0.11", "Cu 5.02 -2.59 -0.12", "Cu -2.51 -0.07 -0.11", "Cu 2.49 4.94 -0.11", "Cu 1.25 1.18 -1.80", "Cu 7.50 2.45 -0.12", "Cu -1.28 1.20 -1.84", "Cu 3.73 1.17 -1.79", "Cu 5.01 -5.10 -0.10", "Cu -1.25 -1.30 -1.82", "Cu 1.26 -1.30 -1.79", "Cu 3.72 3.67 -1.81"]}}, "as_the_other_functionals_relaxed_it": {"vdW-DF2": {"lattice_longer_by_percent": 5.4, "binding": "1 of its H is bonded to 1 Cu of the surface.", "bond_from_its_H_to_Cu_ang": 1.87}}, "orbital_levels_from_the_vacuum_eV": {"about": "An empty level within 1.2 eV of the vacuum is left out.", "r²SCAN+rVV10": {"free_adsorbate": {"highest_filled": -5.15}}}, "runs_below": "They are those on the slab with its adsorbate, and any that ran out of memory. The references' had like inputs, and are left out with their warnings. The first steps were stopped after six on purpose, which the DFT code can call a failure.", "run_times": ["relaxations with a learned potential, and not DFT (89 atoms): 53 s on one shared H100.", "search for poses with the learned potential PET-MAD-S 1.6.0 and D3 (89 atoms): 1,170 s on 16 vCPUs (AMD EPYC).", "r²SCAN+rVV10 first steps from several poses in the DFT code, 4 runs (89 atoms): 924 to 2,223 s each on 8 vCPUs (AMD EPYC, Intel Xeon).", "r²SCAN+rVV10 relaxation, 4 runs (89 atoms): 94 to 1,386 s each on 8 vCPUs (AMD EPYC, Intel Xeon).", "r²SCAN+rVV10 single point, 3 runs (89 atoms): 267 to 531 s each on 16 vCPUs (AMD EPYC).", "rev-vdW-DF2 relaxation, 2 runs (89 atoms): 378 to 910 s each on 8 vCPUs (AMD EPYC, Intel Xeon).", "rev-vdW-DF2 single point, 2 runs (89 atoms): 168 to 250 s each on 16 vCPUs (Intel Xeon).", "vdW-DF2 relaxation, 2 runs (89 atoms): 1,101 to 1,149 s each on 8 vCPUs (AMD EPYC, Intel Xeon).", "vdW-DF2 single point, 2 runs (89 atoms): 110 to 174 s each on 16 vCPUs (AMD EPYC, Intel Xeon)."]}